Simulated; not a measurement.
{"formula": "Si3N4", "space_group": "P6_3/m", "property": "point defect", "of": {"defect": "interstitial Li"}, "method": {"name": "HSE06 supercell at one k-point, with the atoms relaxed from where r²SCAN left them after a search in PBEsol, and corrected for its size, with r²SCAN's changes of energy in a larger supercell of 168 atoms", "program": "VASP 6.6.1, with our DFT code for the band gap and the permittivities, and pydefect 0.10.1 for the correction", "known_error": "This sort of defect wasn't checked systematically, but donors' levels deeper than 0.1 eV were 0.3 eV from measured ones on average, and anion vacancies' 0.5 eV; those tests had no larger supercell and no relaxation in the hybrid."}, "notes": ["Charges from +1 to −1 were calculated, in a supercell of 84 atoms whose images lie 9.6 Å apart. There, at one mean-value k-point, away from Γ, VASP relaxed five defect structures with PBEsol, and then, with r²SCAN, the best at each charge that the defect held. A relaxation stops, often at its first step in the second functional, once it is predicted to gain under 4 meV more in the first or 8 meV in the second, and that gain is counted. One that runs out of steps may have up to 50 meV left. The size correction (after Kumagai and Oba) uses a static permittivity of 7.7.", "Only its likeliest places were calculated, so a lower one may have been missed. Only the nearest neighbours are listed, so longer bonds may be left out.", "The remaining notes are on the crystal's structure and ground state.", "The gap in r²SCAN is typically 20 to 30% too narrow, by our tests."], "caution": "Some of these results are doubtful; see the notes after them.", "structure": {"cell": {"a": 7.606, "c": 2.906}, "sites": [["Si", "6h", 0.1755, 0.4061, 0.25], ["N", "2c", "1/3", "2/3", 0.25], ["N", "6h", 0.3303, 0.2991, 0.25]], "relaxed_in": "r²SCAN", "starting_structure": "a measured one from the Crystallography Open Database"}, "values": {"host_band_gap_eV": 5.77, "stable_charges": [1, 0], "further_charges_may_be_stable": true, "transition_levels": [{"charges": "+1/0", "above_valence_band_eV": null, "below_conduction_band_eV": null}]}, "ground_state": {"method": "r²SCAN", "program": "our DFT code", "energy_above_hull_meV_per_atom": 0, "magnetic_order": "none"}, "notes_on_the_results": {"notes": ["VASP then relaxed the perfect cell and two of the defect's structures in HSE06, on the same lattice. The perfect cell's atoms hardly moved. The valence-band top is the perfect cell's highest level, moved by r²SCAN's step from its k-point to the true top, and the gap of 5.8 eV is HSE06's by our DFT code.", "With r²SCAN, VASP also relaxed the states that are stable or nearly so in a larger supercell, of 168 atoms whose images lie 13.2 Å apart, and corrected them likewise. That changed their energies by +0.01 eV at +1. HSE06 wasn't run in that cell, and its energies at those charges are given the same changes.", "As the Fermi level rises through the gap, the defect's charge goes from +1 to 0. (+1/0) isn't settled: at a charge of 0, the search for a trapped electron found only one that has at most a quarter of its orbital on any one atom, and whose depth this method can't give. Such a carrier can still be a small polaron that one atom shares with its neighbours. By r²SCAN or r²SCAN+rVV10, with the self-interaction taken out, most that we examined had over two thirds of their orbital on seven atoms. It isn't known whether the defect can turn negative.", "Counting from the valence-band top, the study from r²SCAN's energies, in the same gap, has (+1/0) not settled.", "At a charge of +1, it has 6 N at 2.44 Å and 6 Si at 2.81 Å.", "In HSE06 some of the charge is in a band at a charge of 0, so that state is left out.", "The defect's own relaxation in HSE06 gained 0.00 eV at +1.", "These further numbers aren't settled. A state at a charge of 0 isn't counted, since some of the charge is in a band. If it is counted, then by HSE06's own states, at +1 and 0, (+1/0) lies 0.12 eV below the conduction-band bottom. The energy of an electron in a wide orbital depends on the cell. At its one k-point, the perfect crystal's lowest empty level lies 0.34 eV above the conduction-band bottom, and the electron gains up to 0.15 eV by exchange with itself.", "HSE06 often makes so wide a gap too narrow, by a few tenths of an eV or, in the widest, by over 2 eV, so levels may lie further from one edge or both than is given, and one just inside the true gap may be missed."]}, "run_times": {"this_property": ["Our DFT code, r²SCAN single point (14 atoms, 72 k-points): 5 s on 4 vCPUs (AMD EPYC).", "Our DFT code, HSE06 single point with band energies (14 atoms, 63 k-points, bands at 6 k-points): 34 s on 16 vCPUs (AMD EPYC).", "Our DFT code, r²SCAN single point with band energies (14 atoms, 160 k-points, bands at 4 k-points): 6 s on 4 vCPUs (AMD EPYC).", "Our DFT code, r²SCAN DFPT Γ-point phonons, permittivity and Born charges with their ground state (14 atoms, 72 k-points, 72-point k-mesh for the density and further k-points of its own for the field's response): 18 s on 16 vCPUs (AMD EPYC).", "pydefect, finite-size charge corrections, 13 runs: 2 to 3 s each on 4 vCPUs, summing to 29 s.", "Its runs, timed or not, include those on the perfect crystal, and the semilocal search for the defect's structures."]}}